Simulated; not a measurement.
{"formula": "Ru3PtAl4", "space_group": "Pmmm", "property": "relaxed structure and formation energy", "method": {"name": "r²SCAN", "program": "dft", "known_error": "On alloys and other crystals with few anions or none in our tests, it missed measured formation enthalpies by 0.05 eV per atom and volumes by 1.5% on average. Its competing phases and elements may have used one too. Put on one zero, their energies agreed within 0.13 meV per atom in nine of ten, but about one magnetic run in fifty ended in another state."}, "notes": ["A learned potential took the relaxation's first steps, and DFT finished it. No distortion of lower symmetry was looked for, except any that an order of spins or orbitals brings, so the crystal may be unstable against one.", "The values with spin–orbit coupling rest on a further run, with no atom moved. All the others leave it out.", "The hull is built from a list of measured and predicted phases of these elements, in the same method. Most of those were relaxed by a learned potential and then loosely by DFT, which in a few left the potential's cell as it was.", "In our tests the cohesive energies of 22 transition metals missed by 0.4 eV per atom on average, and a compound carries its elements' errors in proportion.", "The states at the Fermi level are averaged over about 0.1 eV.", "A label such as Ru1 counts that element's sites, in the structure's order.", "The formation energy is relative to hcp Ru, fcc Pt and fcc Al."], "values": {"formation_energy_eV_per_atom": -0.883, "energy_above_hull_meV_per_atom": 23, "cohesive_energy_eV_per_atom": 5.75, "band_gap_eV": 0.0, "states_at_fermi_level_per_eV_per_atom": 0.49, "unenhanced_sommerfeld_coefficient_mJ_per_K2_per_mol_of_atoms": 1.16, "density_g_per_cm3": 9.37, "volume_Å3_per_atom": 13.43, "magnetic_order": "none", "formation_energy_with_spin_orbit_eV_per_atom": -0.873, "band_gap_with_spin_orbit_eV": 0.0, "states_at_fermi_level_with_spin_orbit_per_eV_per_atom": 0.52, "dimensions_of_bonding": 3, "is_polar": false, "nearest_neighbours_Å": {"Ru–Al": 2.54, "Pt–Al": 2.59}, "neighbours": {"Ru1": "8 Al (4 at 2.54 and 4 at 2.59 Å) and 6 Ru (4 at 3.01 and 2 at 3.04 Å)", "Ru2": "8 Al (2 at 2.56, 4 at 2.59 and 2 at 2.63 Å), 2 Pt at 2.94 Å and 4 Ru (2 at 3.01 and 2 at 3.04 Å)", "Pt": "8 Al (4 at 2.59 and 4 at 2.66 Å), 4 Ru at 2.94 Å and 2 Pt at 3.04 Å", "Al1": "8 Ru (4 at 2.59 and 4 at 2.63 Å) and 6 Al (4 at 2.92 and 2 at 3.04 Å)", "Al2": "4 Ru at 2.56 Å, 4 Pt at 2.59 Å and 6 Al (4 at 3.03 and 2 at 3.04 Å)", "Al3": "6 Ru (2 at 2.54 and 4 at 2.59 Å), 2 Pt at 2.66 Å and 6 Al (2 at 2.92, 2 at 3.03 and 2 at 3.04 Å)"}, "lowest_mixture_of_other_formulas": [{"formula": "Ru5PtAl6", "space_group": "Immm", "share_of_atoms": 0.5, "formation_energy_eV_per_atom": -0.838, "structure_is_from": "Alexandria"}, {"formula": "Ru2PtAl3", "space_group": "Cmmm", "share_of_atoms": 0.5, "formation_energy_eV_per_atom": -0.948, "structure_is_by_analogy": true}], "energy_above_that_mixture_meV_per_atom": 10}, "structure": {"cell": {"a": 3.038, "b": 4.2, "c": 8.421}, "sites": [["Ru", "1a", 0, 0, 0], ["Ru", "2r", 0, 0.5, 0.2555], ["Pt", "1c", 0, 0, 0.5], ["Al", "1f", 0.5, 0.5, 0], ["Al", "1h", 0.5, 0.5, 0.5], ["Al", "2s", 0.5, 0, 0.2412]], "relaxed_in": "r²SCAN", "before_relaxation": {"source": "a calculated one from the Alexandria database", "space_group": "Pmmm", "cell": {"a": 3.075, "b": 4.221, "c": 8.47}, "sites": [["Ru", "1a", 0, 0, 0], ["Ru", "2r", 0, 0.5, 0.2553], ["Pt", "1c", 0, 0, 0.5], ["Al", "1f", 0.5, 0.5, 0], ["Al", "1h", 0.5, 0.5, 0.5], ["Al", "2s", 0.5, 0, 0.2412]]}}, "notes_on_the_results": {"notes": ["The crystal lies 23 meV per atom above another structure of this formula, one built by analogy with a form of Sc₄Ru₃Pt, in space group R-3m. That structure has a formation energy of −0.906 eV per atom and 13.4 Å³ per atom, and is listed with 8 atoms in its primitive cell. On its own mesh of k-points, that structure's gap is zero in r²SCAN.", "The relaxed crystal is itself among the listed phases, one from Alexandria.", "No lower state came from starting with parallel spins."]}, "run_times": {"relaxation_and_ground_state": ["The learned potential PET-MAD, first guess at the structure, which DFT may not use (8 atoms): 16 s on 4 vCPUs (AMD EPYC).", "r²SCAN single point, 5 runs (8 atoms): from 10 s (288 k-points, light settings) to 21 s (800 k-points) on 4 vCPUs (AMD EPYC), summing to 75 s.", "r²SCAN relaxation, 2 runs (8 atoms): 9 s (378 k-points, 5 steps) and 9 s (800 k-points, 4 steps) on 16 vCPUs (AMD EPYC).", "r²SCAN single point with band energies (8 atoms, 420 k-points, bands at 342 k-points): 12 s on 16 vCPUs (AMD EPYC).", "r²SCAN single point with density of states (8 atoms, 216 k-points, 1,728-point k-mesh for the density of states): 10 s on 16 vCPUs (AMD EPYC).", "r²SCAN+SOC single point with density of states (8 atoms, 216 k-points, 1,728-point k-mesh for the density of states): 20 s on 16 vCPUs (AMD EPYC).", "Together these used 22 vCPU-minutes."]}}